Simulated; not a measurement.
{"formula": "Rb8I3BrCl4", "space_group": "R-3m", "property": "refractive index and optical absorption", "method": {"name": "r²SCAN+rVV10 by independent particles, moved to HSE06's gap, without excitons, local fields, phonons or spin–orbit coupling", "program": "dft", "known_error": "In our tests on 54 crystals with direct gaps over 1.2 eV, it missed the refractive index measured below the gap by 3% on average, while Abbe numbers were about a quarter too high, and absorption near the edge was often only half the measured."}, "notes": ["If p, d or f levels of I form a band edge, spin–orbit coupling mixes them, which can shrink the spread between polarisations.", "The onsets rest on HSE06's gap, which is too narrow in such halides, and leave out excitons, which lower a real edge and so take back part of that error. In our tests on five, that gap lay from 1.5 eV under the measured edge of absorption to 0.3 above it.", "The remaining notes are on the crystal's structure and ground state.", "The gap of a halide in r²SCAN+rVV10 is typically 25 to 35% too narrow, by our tests.", "With spin–orbit coupling a gap in r²SCAN+rVV10 is usually too narrow, so it needn't be nearer the real one than the gap without."], "caution": "Some of these results are doubtful; see the notes after them.", "values": {"refractive_index_at_long_wavelengths": 1.63, "electronic_permittivity": 2.65, "refractive_index_at_589_nm": 1.65, "refractive_index_at_589_nm_by_polarisation": {"across c": 1.65, "along c": 1.66}, "birefringence_at_long_wavelengths": 0.006, "birefringence_at_589_nm": 0.006, "abbe_number": 35, "onset_of_direct_absorption_at_1_per_μm_eV": 5.05, "onset_above_band_gap_eV": 0.07, "onset_of_direct_absorption_at_10_per_μm_eV": 6.19, "direct_absorption_at_589_nm_per_μm": 0, "efficiency_of_an_ideal_solar_cell_0.5_μm_thick_by_direct_absorption_percent": 0.0}, "structure": {"cell": {"a": 9.696, "c": 23.849}, "sites": [["Rb", "6c", 0, 0, 0.2603], ["Rb", "18h", 0.1628, 0.8372, 0.5913], ["I", "9d", 0.5, 0, 0.5], ["Br", "3b", 0, 0, 0.5], ["Cl", "3a", 0, 0, 0], ["Cl", "9e", 0.5, 0, 0]], "relaxed_in": "r²SCAN+rVV10", "starting_structure": "a calculated one from the Alexandria database"}, "ground_state": {"method": "r²SCAN+rVV10", "program": "dft", "energy_above_hull_meV_per_atom": 18, "magnetic_order": "none"}, "notes_on_the_results": {"notes": ["Every transition is moved up by 0.58 eV, which makes the least direct gap 4.98 eV, as in HSE06. That is also its band gap. The calculated cell is nearly 4 copies of a smaller one, whose bands it folds together, so the least direct gap here may be an indirect gap of that smaller cell.", "The transition across r²SCAN+rVV10's least direct gap, at Γ in this cell's folded zone, is allowed: its Kane energy 2|p|²/m is 2.14 eV, as a mean over polarisations (3.2 across c and 0.00 along c). That is summed over the 2 transitions within about 0.03 eV of the lowest.", "Some polarisation reaches 1 per μm at 5.01 eV, and at 5.39 eV all of them do, a spread of 0.38 eV. By axis, it is first reached at 5.01 eV across c and 5.39 eV along c.", "Up to 12 eV, the mean ε₂, smoothed by 0.1 eV, has peaks of 3.5 at 7.4 eV and 4.2 at 9.5 eV.", "Spin–orbit coupling, which is left out, narrows the band gap by 0.30 eV, and may move the onsets by as much."]}, "run_times": {"this_property": ["HSE06 single point (16 atoms, 2×2×2 k-mesh): 6 s on 16 vCPUs (AMD EPYC).", "r²SCAN+rVV10 single point with independent-particle optics (16 atoms, 3×3×3 k-mesh, 187 bands, k·p interpolation between the k-points): 91 s on 4 vCPUs (Intel Xeon).", "r²SCAN+rVV10 single point with independent-particle optics (16 atoms, 3×3×3 k-mesh, 1 k-point for the optics, 49 empty bands): 47 s on 4 vCPUs (Intel Xeon).", "Together these used 11 vCPU-minutes."]}}